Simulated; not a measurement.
{"formula": "AgPbF6", "space_group": "P-1", "property": "a calculation that gave no result", "of": {"calculation": "magnetocrystalline anisotropy", "settings": {"functional": "r2SCAN", "self-consistent": false}}, "method": {"name": "magnetocrystalline anisotropy, for the crystal as relaxed in r²SCAN", "program": "dft"}, "notes": ["The remaining notes are on the crystal's structure and ground state.", "r²SCAN can choose the wrong magnetic order, or give one to a crystal that really has none."], "caution": "The crystal's structure or ground state is in some doubt; see the notes after the results.", "structure": {"cell": {"a": 5.189, "b": 5.221, "c": 5.785, "alpha": 88.93, "beta": 65.84, "gamma": 61.49}, "sites": [["Ag", "1a", 0, 0, 0], ["Pb", "1g", 0, 0.5, 0.5], ["F", "2i", 0.1368, 0.1096, 0.2613], ["F", "2i", 0.1702, 0.2424, 0.7484], ["F", "2i", 0.4539, 0.4332, 0.2724]], "relaxed_in": "r²SCAN", "starting_structure": "a calculated one from the Materials Project"}, "ground_state": {"method": "r²SCAN", "program": "dft", "energy_above_hull_meV_per_atom": 2, "magnetic_order": "antiferromagnetic"}, "notes_on_the_results": {"notes": ["The anisotropy is not settled, since second variation couldn't be solved, and self-consistent runs alone aren't made for an order of so low a symmetry. The finest k-mesh has 48 points, with a smearing of 0.05 eV.", "The remaining notes are on the crystal's structure and ground state.", "Without a U, the gap in r²SCAN of a compound with moments on an open d shell can be several times too narrow."]}, "run_times": {"this_calculation": ["r²SCAN single point with force-theorem magnetic anisotropy, stopped by an error (16 atoms, 48 k-points, spin-polarised): 26 s on 16 vCPUs (Intel Xeon).", "r²SCAN single point (16 atoms, 48 k-points, spin-polarised): 22 s on 16 vCPUs (Intel Xeon).", "pymatgen, Ewald sums of magnetic dipoles: 1 s on 4 vCPUs (AMD EPYC).", "Together these used 13 vCPU-minutes."]}}